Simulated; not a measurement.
{"formula": "Ag4InGa2", "space_group": "P1", "property": "orbital make-up of the electronic states", "method": {"name": "r²SCAN, with Löwdin's projections of the states", "program": "our DFT code", "known_error": "In our tests on 61 crystals, our DFT code and VASP agreed within 0.05 eV on a centre and 1 point on a share nine times in ten, but another choice of orbitals often changes a share by 10 to 60% of itself, and typically moves a centre by 0.1 eV, or by 0.3 for an early metal's d and 0.7 for a metal's p."}, "notes": ["Our DFT code projects the states on free atoms' orbitals, made orthogonal by Löwdin's method, and our own script averages over energy, so counts and shares are approximate.", "A shell's centre is the mean energy of the middle 80% of its filled states, over all its element's atoms, and its marks are the means around their 10% and 90% points. Its count includes its share of the bonds, so a formally empty shell has one too.", "Energies are from the Fermi level, and states are counted down to −12 eV, or −17 for In 5s, In 5p, Ga 4s and Ga 4p. A shell may have gaps between its marks, so its centre is a mean and needn't be a level. Weight in a distant band can pull a mark far out, and the centre too.", "Densities of states are of both spins, and are converged to about 5%, except beside narrow peaks and in dips. Those at the Fermi level are averaged over about 0.1 eV, so beside a steep edge they take in its tail.", "The rest of the states lies in shells that aren't named, such as most elements' outer s, or in no orbital, as between the atoms. Most metals' empty p shells aren't projected on, so their neighbours' counts and shares take in part of that weight.", "These states are calculated without spin–orbit coupling, which would split In 5p."], "caution": "The crystal's structure or ground state is in some doubt; see the notes after the results.", "values": {"filled_shells": {"Ag 4d": {"electrons_per_atom": 9.8, "centre_eV": -5.24, "lower_mark_eV": -6.3, "upper_mark_eV": -4.1}, "In 5s": {"electrons_per_atom": 1.3, "centre_eV": -5.74, "lower_mark_eV": -8.7, "upper_mark_eV": -1.2}, "In 5p": {"electrons_per_atom": 2.3, "centre_eV": -3.51, "lower_mark_eV": -7.4, "upper_mark_eV": -0.6}, "Ga 4s": {"electrons_per_atom": 1.3, "centre_eV": -6.26, "lower_mark_eV": -9.6, "upper_mark_eV": -1.4}, "Ga 4p": {"electrons_per_atom": 2.3, "centre_eV": -3.67, "lower_mark_eV": -7.8, "upper_mark_eV": -0.6}}, "states_at_the_fermi_level_per_eV_per_atom": 0.27, "mean_states_per_eV_per_atom_in_ranges_from_the_fermi_level": {"−1.5 to 0 eV": 0.3, "−0.3 to 0 eV": 0.27, "0 to 0.3 eV": 0.26, "0 to 1.5 eV": 0.28}, "shares_at_the_fermi_level_percent": {"Ga 4p": 36, "In 5p": 20, "Ag 4d": 11, "Ga 4s": 10, "In 5s": 5, "the rest": 18}, "states_at_the_fermi_level_per_eV_per_atom_of_its_element": {"Ag 4d": 0.049, "In 5s": 0.099, "In 5p": 0.37, "Ga 4s": 0.096, "Ga 4p": 0.34}}, "structure": {"cell": {"a": 6.055, "b": 7.019, "c": 7.395, "alpha": 116.16, "beta": 108.16, "gamma": 96.84}, "sites": [["Ag", "1a", 0, 0, 0], ["Ag", "1a", 0.1268, 0.8406, 0.6143], ["Ag", "1a", 0.2922, 0.482, 0.649], ["Ag", "1a", 0.3757, 0.064, 0.3954], ["Ag", "1a", 0.4552, 0.6559, 0.1203], ["Ag", "1a", 0.5701, 0.2585, 0.8578], ["Ag", "1a", 0.7932, 0.4809, 0.6551], ["Ag", "1a", 0.8736, 0.0582, 0.3953], ["In", "1a", -0.0365, 0.6651, 0.1245], ["In", "1a", 0.6081, 0.8162, 0.5824], ["Ga", "1a", 0.0852, 0.2708, 0.8355], ["Ga", "1a", 0.4076, 0.3467, 0.2396], ["Ga", "1a", 0.5063, 0.9504, 0.9964], ["Ga", "1a", 0.8931, 0.3766, 0.2815]], "relaxed_in": "r²SCAN", "starting_structure": "a calculated one from the Alexandria database"}, "ground_state": {"method": "r²SCAN", "program": "our DFT code", "energy_above_hull_meV_per_atom": 61, "magnetic_order": "none"}, "notes_on_the_results": {"notes": ["Within 1.5 eV of the Fermi level the density of states, per eV and atom and averaged over about 0.1 eV, is highest (0.34) at the upper end of that range. Within 1.5 eV of the Fermi level it is lowest (0.26) at +0.15 eV.", "The remaining notes are on the crystal's structure and ground state.", "The crystal's relaxation moved far from the starting structure."]}, "run_times": {"this_property": ["Our DFT code, r²SCAN single point with density of states (14 atoms, 252 k-points, 1,452-point k-mesh for the density of states): 3.2 min on 16 vCPUs (AMD EPYC)."]}}